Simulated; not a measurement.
{"formula": "CuB4O7", "space_group": "Cmcm", "property": "altermagnetism and spin splitting", "method": {"name": "r²SCAN", "program": "dft", "known_error": "Its classing of a given order agreed with a second analysis for all 137 antiferromagnets in our tests, so it is as sure as the calculated order and structure."}, "notes": ["In the calculated order, spins are opposed in half of the Cu–Cu pairs at 3.83 Å and in half at 4.43 Å. The real crystal's pattern can be another.", "The remaining notes are on the crystal's structure and ground state.", "r²SCAN can choose the wrong magnetic order, or give one to a crystal that really has none."], "caution": "The crystal's structure or ground state is in some doubt; see the notes after the results.", "values": {"is_altermagnet": false, "largest_spin_moment_within_a_sphere_μB": 0.72}, "structure": {"cell": {"a": 10.8, "b": 6.475, "c": 5.108}, "sites": [["Cu", "4c", 0, 0.2209, 0.25], ["B", "8e", 0.2031, 0, 0], ["B", "8g", 0.1139, 0.6869, 0.25], ["O", "4c", 0, 0.576, 0.25], ["O", "8g", 0.2205, 0.5226, 0.25], ["O", "16h", 0.127, 0.1834, 0.5201]], "relaxed_in": "r²SCAN", "starting_structure": "a calculated one from the Materials Project"}, "ground_state": {"method": "r²SCAN", "program": "dft", "energy_above_hull_meV_per_atom": 25, "magnetic_order": "antiferromagnetic"}, "notes_on_the_results": {"notes": ["It isn't an altermagnet, since a translation takes one spin's atoms to the other's, which makes the two spins' bands the same at every k-point. None of the orders that were searched is one.", "The remaining notes are on the crystal's structure and ground state.", "Without a U, the gap in r²SCAN of a compound with moments on an open d shell can be several times too narrow."]}}